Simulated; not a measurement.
{"formula": "SrAg2GeSeS3", "space_group": "P1", "property": "band gap", "method": {"name": "HSE06, without phonons or spin–orbit coupling, but for the values that name the coupling", "program": "dft", "known_error": "In our tests on 80 compounds of Cu or Ag, HSE06 missed the measured gap by 0.35 eV on average, and was usually too narrow."}, "notes": ["Coordinates of k are in the reciprocal axes of the conventional cell."], "values": {"band_gap_eV": 1.25, "gap_type": "indirect", "valence_top_at": "zone-boundary point k = (0.5, 0.5, −0.5)", "conduction_bottom_at": "Γ", "least_direct_gap_eV": 1.46, "least_direct_gap_at": "zone-boundary point k = (0.5, 0.5, −0.5)", "band_gap_with_spin_orbit_eV": 1.25}, "structure": {"cell": {"a": 6.221, "b": 6.255, "c": 6.255, "alpha": 111.7, "beta": 113.12, "gamma": 103.1}, "sites": [["Ag", "1a", 0, 0, 0], ["Ag", "1a", 0.4048, 0.375, -0.0014], ["Sr", "1a", 0.205, 0.6921, 0.4932], ["Ge", "1a", 0.718, 0.2068, 0.5087], ["Se", "1a", 0.354, 0.8391, 0.1128], ["S", "1a", 0.0684, 0.1817, 0.5084], ["S", "1a", 0.6867, 0.5501, 0.4977], ["S", "1a", 0.7314, 0.22, 0.8741]], "relaxed_in": "r²SCAN", "starting_structure": "a calculated one from the Open Quantum Materials Database"}, "ground_state": {"method": "r²SCAN", "program": "dft", "energy_above_hull_meV_per_atom": 5, "band_gap_eV": 0.72, "magnetic_order": "none"}, "notes_on_the_results": {"notes": ["Spin–orbit coupling doesn't change the gap in r²SCAN on this structure, and so is taken not to change HSE06's."]}, "run_times": {"this_property": ["HSE06 single point with band energies (8 atoms, 100 k-points, bands at 2 k-points): 51 s on 16 vCPUs (AMD EPYC).", "r²SCAN+SOC single point with band energies (8 atoms, 96 k-points, with a search for the band edges over many further k-points): 45 s on 16 vCPUs (AMD EPYC).", "Together these used 26 vCPU-minutes.", "Of these, the runs added for a study of the band edges with spin–orbit coupling (methods run: r²SCAN+SOC) used 12 vCPU-minutes.", "A calculation may also rest on runs that weren't added for it."]}}